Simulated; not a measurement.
{"step": "(CH3)3CNH2* → CH3C(CH2)(CH3)NH2* + H*", "covered_by": "F*, 12 in the cell, or 11.8 a nm²", "face": "Ru(0001)", "about": "Part of a network of reactions for the thermal atomic layer deposition of Ru on itself. The slab was cut from the crystal at rev-vdW-DF2's lattice (a = 2.711, c = 4.276 Å), and is 6.4 Å thick, with its lowest 50% of atoms held. In rev-vdW-DF2's tests of this slab with Cl, CO and an adatom, a finer k-mesh than the energies' moved an energy of adsorption by up to 0.01 eV (0.5%), a wider cell (where the site was the same) by 0.01 eV (0.6%), and more held layers by 0.07 eV (3.3%), where the percentages are of those energies' mean size.", "method": "Plane-wave PAW DFT in our DFT code. rev-vdW-DF2 made the structures and vibrations, from starts that learned potentials proposed, and r²SCAN+rVV10, optB88-vdW and RPBE are single points on those structures. optB88-vdW is close kin to rev-vdW-DF2, so their agreement shows little. RPBE has no dispersion, so it binds large fragments too weakly, to the slab and to each other. A star marks what is adsorbed. Energies are electronic, with no zero-point energy unless they say so. PET-MAD ran with D3 dispersion. The slab is Ru64, with its lowest 32 atoms held, in a cell of 1.02 nm² by 25 Å, with a dipole correction. Its k-mesh is 2×2 shifted for structures and 3×3 shifted for energies, which are extrapolated from a Gaussian smearing of 0.2 eV. Each energy had a search for lower electronic states. rev-vdW-DF2's also tested for a magnet, and the other methods have spin only where it found one. In a bond or a structure the slab's atoms are marked (s) and the layer's (l), and z is from the slab's highest atom under the layer alone. Atoms count as bonded within 1.22 times the sum of their covalent radii plus 0.1 Å, and hollows of different stacking aren't told apart. Wavenumbers are with the slab held still, so by the reduced mass the stretch of a bond to one of its atoms is too low, by up to about half where that atom is much the lighter. The layer is held still too, so the stretch of a heavy atom's bond to one of its light atoms can be several times too low. The layer's copies are spectators, and whatever the equation names is added to them. Every structure has that same count, which stay whole on the slab but are arranged anew, and its energy is taken against the layer alone, as its own search arranged it, which needn't be the lowest way. What is added can squeeze the spectators into the rest of a small cell, which can cost more than on a wide face at this coverage. Only a metal atom that is added, bare or in a complex, may bond to spectators, and not if one of its ligands is their like. Any other bond to one counts as another species, and so as another step. Whether such a layer would form, or last at a process's temperature, isn't tested here. Each reactant and product is at its lowest found, in a cell of its own with the whole layer.", "the_layer_alone_in_rev-vdW-DF2": {"copies_by_their_bonds": {"F to 3 Ru": 8, "F to 1 Ru": 4}}, "search": "The learned potential PET-MAD began 18 scans and 40 guesses with the bonds half made, tried tops in 64 further arrangements of the spectators, and refined the lowest. DFT tried 2 of its lowest paths, and a lower one may exist. Moves between sites, of the spectators too, are taken to be faster than the step.", "known_errors": ["Against 15 barriers of small molecules on Ru, Rh, Ir and NiAl, derived from measurements (three are those of functionals that match molecular beams, one of them RPBE), the mean absolute error was 0.41 eV (46% of the mean size) in rev-vdW-DF2, 0.50 (55%) in r²SCAN+rVV10, 0.35 (39%) in optB88-vdW and 0.16 (18%) in RPBE. On average rev-vdW-DF2 put the 7 from the gas 0.56 eV (77%) too low, the 5 splittings on the surface 0.29 eV (31%) too low and the 3 recombinations 0.28 eV (22%) too high. In rev-vdW-DF2, 29 differences between them of over 0.2 eV (0.87 on average) were 58% off, and 86% had the right sign. So rev-vdW-DF2 missed our pass mark (0.2 eV and 25%, with differences under 50% off and 85% right in sign). RPBE met it. Trends between faces are barely tested. No measured case had a halogen, a precursor or a large ligand, or was on Mo or a silicide.", "That check is of clean faces. Among spectators only two values were checked, water's binding among O on Ru and CO's barrier to burning among O on Rh (with 0.44 of a layer, against the measured 0.5), and the mean absolute error was 0.18 eV (20% of the mean size) in rev-vdW-DF2, 0.33 (37%) in r²SCAN+rVV10, 0.18 (21%) in optB88-vdW and 0.27 (30%) in RPBE. These are too few for a pass.", "A lower arrangement may exist. A fragment that is no step's reactant has seldom had such a start.", "Of 161 random states and tops on covered faces, a search twice as long from another seed found one lower by over 0.1 eV for 29 (18%), by 1.12 eV at most, and only a higher one for 25. It found one for 1 of the 2 that had none.", "In 14 random cases with no spin in the narrower cells, VASP's r²SCAN+rVV10 gave the saddles' heights over their two ends within 0.008 eV of this program's on average (1.0% of their mean size), and 0.04 eV at worst."], "outcome": "The top is a saddle that was converged on DFT's forces, with a negative curvature along its mode. DFT relaxations from its two sides gave the structures before and after it. Those could stop at 0.05 eV/Å, so either may be a shelf and no true minimum.", "top_above_the_reactants_eV": {"covered": {"rev-vdW-DF2": 1.34, "r²SCAN+rVV10": 1.23, "optB88-vdW": 1.51, "RPBE": 2.12, "range": "0.89 eV, 57% of their mean size (0.28 eV without RPBE)"}, "clean": {"rev-vdW-DF2": 0.57, "r²SCAN+rVV10": 0.56, "optB88-vdW": 0.69, "RPBE": 0.85}}, "top_above_the_free_molecule_eV": {"covered": {"rev-vdW-DF2": -0.57, "r²SCAN+rVV10": -0.8, "optB88-vdW": -0.53, "RPBE": 1.58, "range": "2.38 eV, 274% of their mean size (0.27 eV without RPBE)", "signs": "differ, but only by RPBE's"}, "clean": {"rev-vdW-DF2": -0.86, "r²SCAN+rVV10": -1.09, "optB88-vdW": -0.79, "RPBE": 0.54}}, "rise_of_the_top_from_the_clean_face_eV": {"rev-vdW-DF2": 0.29, "r²SCAN+rVV10": 0.29, "optB88-vdW": 0.26, "RPBE": 1.04, "range": "0.78 eV, 166% of their mean size (0.03 eV without RPBE)", "signs": "agree"}, "rates": {"about": "By transition-state theory, at kT/h over the highest in free energy of the top and the two sides, with no tunnelling, diffusion or count of equivalent paths. Where two fragments meet, a constant is per site, and is to be multiplied by both coverages. The adsorbate's atoms vibrate harmonically on a rigid slab, with imaginary modes and those under 50 cm⁻¹ raised to that, which understates the entropy of what is loosely bound. They leave out the layer's own vibrations and the entropy of its arrangements. The products apart have no energy here, so no rise to them is counted.", "°C": [200, 300, 400], "forward": {"rev-vdW-DF2_zero_point_change_to_the_top_eV": -0.15, "rev-vdW-DF2_prefactor_over_the_top_at_300_°C_per_s": "5.9e+11", "log10_rate_constant_per_s": {"rev-vdW-DF2": [-0.8, 1.4, 2.9], "r²SCAN+rVV10": [0.3, 2.3, 3.7], "optB88-vdW": [-2.7, -0.2, 1.6], "RPBE": [-9.2, -5.5, -2.9], "range": [9.5, 7.8, 6.6], "range_without_RPBE": [3.0, 2.5, 2.1]}}, "from_the_gas": {"about": "Of an ideal gas that is trapped at every collision, and then either leaves or takes this step, on 15 sites a nm². It assumes a free way to where the path begins, which may be a ready hole in the layer, so the real chance may be orders of magnitude lower.", "collisions_per_site_and_s_at_10_Pa": [9400.0, 8600.0, 7900.0], "log10_chance_per_collision_if_the_way_in_is_free": {"rev-vdW-DF2": [-0.2, -1.0, -1.7], "r²SCAN+rVV10": [0.0, 0.0, -0.3], "optB88-vdW": [-0.5, -1.3, -2.0], "RPBE": [-22.8, -19.9, -17.8], "range": [22.8, 19.9, 17.5], "range_without_RPBE": [0.5, 1.3, 1.7]}}}, "in_rev-vdW-DF2": {"apart": {"(CH3)3CNH2*": "N to 1 Ru", "H*": "H to 3 Ru"}, "along_the_path": {"before": {"eV_against_the_top_on_the_structures_mesh": -0.92, "parting_C6–H7_Å": 1.14, "bonded": "H to 1 Ru; N to 1 Ru"}, "top": {"eV_against_the_top_on_the_structures_mesh": 0.0, "parting_C6–H7_Å": 1.84, "bonded": "C to 1 Ru; H to 2 Ru; N to 1 Ru"}, "after": {"eV_against_the_top_on_the_structures_mesh": -0.02, "parting_C6–H7_Å": 2.07, "bonded": "C to 1 Ru; H to 3 Ru; N to 1 Ru"}}, "at_the_top": {"bonds_to_the_slab_Å": {"C6–Ru(s)": [2.22], "H7–Ru(s)": [1.66, 1.91], "N14–Ru(s)": [2.15]}, "own_bonds_Å": {"C1–C5": 1.52, "C5–C6": 1.54, "C5–C10": 1.54, "C5–N14": 1.51}, "bader_charge_e": 0.29, "bader_charges_e": {"C1": 0.03, "C5": 0.31, "C6": -0.18, "C10": 0.01, "N14": -1.0}, "work_function_eV": {"the_layer_alone": 7.5, "with_it": 6.32}, "wavenumbers_cm-1": "144i 92 142 199 231 241 282 300 337 385 411 416 459 527 578 696 749 791 871 893 933 988 1044 1066 1130 1134 1175 1249 1308 1352 1370 1381 1390 1425 1441 1451 1516 1739 2910 2949 2972 2991 3017 3034 3043 3046 3166 3241", "to_the_nearest_spectators_Å": ["H15–F(l) 1.73", "H16–F(l) 1.86", "H15–F(l) 2.10"], "structure_Å": "C1 0.00 0.00 3.29; H2 0.87 -0.22 3.92; H3 0.12 -0.64 2.40; H4 -0.91 -0.32 3.81; C5 -0.06 1.48 2.94; C6 -1.37 1.86 2.23; H7 -1.15 0.48 1.03; H8 -2.21 1.29 2.64; H9 -1.59 2.93 2.32; C10 0.02 2.30 4.24; H11 0.00 3.38 4.03; H12 0.94 2.05 4.79; H13 -0.84 2.06 4.89; N14 1.16 1.81 2.11; H15 1.47 2.78 2.30; H16 1.93 1.18 2.40; Ru(s) -1.40 1.77 0.00; Ru(s) -0.04 -0.63 -0.06; Ru(s) 1.25 1.72 -0.03; F(l) 2.60 4.02 1.86; F(l) 2.55 -0.49 1.87; F(l) 0.02 4.23 1.85"}}, "doubts": ["The barrier to getting through the layer from the gas has no estimate here, and may be what limits this step."], "run_times": ["a search for a fragment's layers with the learned potential PET-MAD (88 atoms): 1,569 s on 16 vCPUs (AMD EPYC).", "anneals by molecular dynamics, and relaxations with a learned potential, and not DFT (76 atoms): 120 s on one shared H100.", "relaxations with a learned potential, and not DFT (76 atoms): 2 s on one shared H100.", "rev-vdW-DF2 relaxation of a slab in our DFT code, 4 runs (76 atoms): 44 to 110 s each on 16 vCPUs (AMD EPYC).", "rev-vdW-DF2 single point on a slab in our DFT code, with a search for lower electronic states, 4 runs (76 to 92 atoms): 115 to 457 s each on 16 vCPUs (AMD EPYC, Intel Xeon).", "a search for a fragment's poses with the learned potential PET-MAD (80 atoms): 494 s on 16 vCPUs (AMD EPYC).", "a search for a step's saddles with the learned potential PET-MAD, 2 runs (80 to 92 atoms): 447 to 1,163 s each on 16 vCPUs (AMD EPYC, Intel Xeon).", "a search for a fragment's poses among spectators with the learned potential PET-MAD (92 atoms): 438 s on 16 vCPUs (Intel Xeon).", "rev-vdW-DF2 search for a saddle and its ends in our DFT code, with the learned potential PET-MAD choosing the steps (92 atoms): 611 s on 16 vCPUs (AMD EPYC).", "r²SCAN+rVV10 single point on a slab in our DFT code, with a search for lower electronic states, 2 runs (76 to 92 atoms): 130 to 262 s each on 16 vCPUs (AMD EPYC, Intel Xeon).", "optB88-vdW single point on a slab in our DFT code, with a search for lower electronic states, 2 runs (76 to 92 atoms): 151 to 162 s each on 16 vCPUs (Intel Xeon).", "RPBE single point on a slab in our DFT code, with a search for lower electronic states, 2 runs (76 to 92 atoms): 51 to 64 s each on 16 vCPUs (AMD EPYC, Intel Xeon).", "rev-vdW-DF2 force constants of an adsorbate by finite differences in our DFT code, 3 runs (92 atoms): 653 to 848 s each on 16 vCPUs (Intel Xeon)."]}